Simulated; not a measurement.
{"formula": "C13H7CdNO5", "space_group": "P-1", "property": "relaxed structure and formation energy", "method": {"name": "r²SCAN+rVV10", "program": "dft", "known_error": "On molecular and organic crystals with hydrogen in our tests, none with a Hubbard U, it put 14 formation energies 0.1 eV per atom below their measured enthalpies, and made volumes 5% too small, on average. Its competing phases and elements may have used any of our builds. Put on one zero, their energies agreed within 0.13 meV per atom in nine of ten, but about one magnetic run in fifty ended in another state."}, "notes": ["The hull is built from a list of measured and predicted phases of these elements, in the same method. Most of those were relaxed by a learned potential and then loosely by DFT, which in a few left the potential's cell as it was.", "The formation energy leaves out zero-point energy, which matters with so much hydrogen.", "An organic compound can lie far above the hull and still keep, since its bonds change only over high barriers.", "The groups are judged by their atoms' distances, and leave out bonds to metals.", "A label such as H1 counts that element's sites, in the structure's order.", "The formation energy is relative to N₂ molecules, H₂ molecules, hcp Cd, graphite and O₂ molecules.", "Our list of phases has no other structure of this formula, so none was compared.", "The gap in r²SCAN+rVV10 is typically 20 to 30% too narrow, by our tests."], "values": {"formation_energy_eV_per_atom": -0.368, "energy_above_hull_meV_per_atom": 214, "cohesive_energy_eV_per_atom": 5.44, "band_gap_eV": 3.17, "gap_is_direct": false, "least_direct_gap_eV": 3.19, "density_g_per_cm3": 2.28, "volume_Å3_per_atom": 9.95, "magnetic_order": "none", "covalent_groups_of_non_metals_per_formula_unit": {"C13H7NO5": 1}, "dimensions_of_bonding": 2, "is_polar": false, "nearest_neighbours_Å": {"H–C": 1.08, "C–O": 1.25, "C–C": 1.36, "N–C": 1.36, "Cd–O": 2.19}, "neighbours": {"N": "3 C (1 at 1.36, 1 at 1.37 and 1 at 1.43 Å)", "H1, H2, H3, H4, H5, H6 and H7": "1 C at 1.08 Å", "Cd": "6 O at 2.19 to 2.45 Å", "C1, C3, C9, C10 and C12": "1 H at 1.08 Å and 2 C at 1.36 to 1.42 Å (C–C–C 119 to 121°)", "C2 and C13": "2 O at 1.25 to 1.28 Å (123 to 124° apart) and 1 C at 1.50 Å", "C4 and C7": "1 H at 1.08 Å, 1 C at 1.36 Å and 1 N at 1.36 to 1.37 Å (C–C–N 122°)", "C5": "2 C at 1.39 Å and 1 N at 1.43 Å", "C6 and C11": "3 C at 1.39 to 1.50 Å", "C8": "1 O at 1.28 Å and 2 C at 1.42 Å", "O1, O2, O3 and O4": "1 C at 1.25 to 1.28 Å and 1 Cd at 2.19 to 2.34 Å (C–O–Cd 93 to 134°)", "O5": "1 C at 1.28 Å and 2 Cd at 2.42 and 2.45 Å"}, "shortest_distances_of_other_pairs_Å": {"Cd–C": 2.71, "Cd–Cd": 3.83}, "lowest_mixture_of_other_formulas": [{"formula": "C", "share_of_atoms": 0.444}, {"formula": "(NH4)2CO3·H2O", "space_group": "Pnma", "share_of_atoms": 0.315, "formation_energy_eV_per_atom": -0.855, "structure_is_from": "OQMD"}, {"formula": "CdCO3", "space_group": "R-3c", "share_of_atoms": 0.093, "formation_energy_eV_per_atom": -1.547, "structure_is_from": "the Materials Project"}, {"formula": "Cd(OH)2", "space_group": "Cm", "share_of_atoms": 0.093, "formation_energy_eV_per_atom": -1.19, "structure_is_from": "the Materials Project"}, {"formula": "H2O", "space_group": "R-3", "share_of_atoms": 0.056, "formation_energy_eV_per_atom": -1.067, "structure_is_from": "the Materials Project"}], "energy_above_that_mixture_meV_per_atom": 214}, "structure": {"cell": {"a": 7.448, "b": 8.368, "c": 8.94, "alpha": 83.48, "beta": 77.83, "gamma": 82.14}, "sites": [["N", "2i", 0.0247, 0.2159, 0.0774], ["H", "2i", 0.0669, 0.4349, 0.7364], ["H", "2i", 0.1073, 0.0203, 0.7188], ["H", "2i", 0.2102, 0.7826, 0.7469], ["H", "2i", 0.2465, 0.2426, 0.8932], ["H", "2i", 0.3915, 0.1938, 0.0765], ["H", "2i", 0.4095, 0.6007, 0.8966], ["H", "2i", 0.4381, 0.0068, 0.7678], ["Cd", "2i", 0.313, 0.4273, 0.4152], ["C", "2i", 0.0003, 0.6159, 0.1525], ["C", "2i", 0.0303, 0.7494, 0.4619], ["C", "2i", 0.0393, 0.9862, 0.2683], ["C", "2i", 0.1012, 0.2795, 0.9344], ["C", "2i", 0.1297, 0.1005, 0.1661], ["C", "2i", 0.1357, 0.8728, 0.3575], ["C", "2i", 0.1577, 0.7387, 0.8642], ["C", "2i", 0.1925, 0.5709, 0.0978], ["C", "2i", 0.2663, 0.6375, 0.9472], ["C", "2i", 0.3195, 0.1021, 0.1516], ["C", "2i", 0.3259, 0.8732, 0.3433], ["C", "2i", 0.4156, 0.9884, 0.2399], ["C", "2i", 0.4392, 0.7549, 0.4352], ["O", "2i", 0.1192, 0.6314, 0.5266], ["O", "2i", 0.1428, 0.2289, 0.5219], ["O", "2i", 0.2947, 0.4726, 0.173], ["O", "2i", 0.4501, 0.7842, 0.5668], ["O", "2i", 0.4709, 0.3683, 0.6297]], "relaxed_in": "r²SCAN+rVV10", "before_relaxation": {"source": "a measured one from the Crystallography Open Database", "space_group": "P-1", "cell": {"a": 7.523, "b": 8.721, "c": 9.096, "alpha": 79.94, "beta": 78.46, "gamma": 82.41}, "sites": [["N", "2i", 0.0215, 0.2187, 0.082], ["H", "2i", 0.046, 0.4273, 0.7521], ["H", "2i", 0.0857, 0.0202, 0.7235], ["H", "2i", 0.202, 0.7719, 0.7599], ["H", "2i", 0.2147, 0.2517, 0.8977], ["H", "2i", 0.3706, 0.1874, 0.0966], ["H", "2i", 0.3851, 0.6098, 0.9028], ["H", "2i", 0.4675, 0.0019, 0.7563], ["Cd", "2i", 0.3117, 0.4322, 0.417], ["C", "2i", 0.008, 0.6156, 0.1509], ["C", "2i", 0.032, 0.7416, 0.46], ["C", "2i", 0.0388, 0.9826, 0.2697], ["C", "2i", 0.0934, 0.2809, 0.937], ["C", "2i", 0.1267, 0.1008, 0.1717], ["C", "2i", 0.1359, 0.8677, 0.358], ["C", "2i", 0.1548, 0.7347, 0.8605], ["C", "2i", 0.1947, 0.5721, 0.0971], ["C", "2i", 0.264, 0.6359, 0.9449], ["C", "2i", 0.3119, 0.1075, 0.1617], ["C", "2i", 0.3215, 0.8723, 0.3473], ["C", "2i", 0.4084, 0.9938, 0.2496], ["C", "2i", 0.439, 0.7515, 0.4366], ["O", "2i", 0.1235, 0.6236, 0.5222], ["O", "2i", 0.1369, 0.2397, 0.5232], ["O", "2i", 0.2995, 0.4768, 0.1754], ["O", "2i", 0.4541, 0.7726, 0.5658], ["O", "2i", 0.4768, 0.3623, 0.627]]}}, "measured": ["Measured at 298 K: a = 7.523 Å, b = 8.721 Å, c = 9.096 Å, α = 79.94°, β = 78.46° and γ = 82.41° (Yan et al., Journal of Solid State Chemistry, 2016; COD 1561556). The relaxed volume is 6.2% smaller. In the measured cell, the relaxed fractional coordinates put every atom but H within 0.12 Å of its measured place, and every H within 0.24 Å. A measured place of H is often rough, above all where it was found with X-rays, which hardly see H and put it too near the atom that it is bonded to."], "notes_on_the_results": {"notes": ["DFT reaches this structure both by itself and after a learned potential has taken the relaxation's first steps. No distortion of lower symmetry was looked for, except any that an order of spins or orbitals brings, so the crystal may be unstable against one.", "Its volume ends 6% smaller than in the measured structure from which it began. The calculation leaves out thermal and zero-point expansion.", "Through its 6 O, Cd shares an edge with 1 Cd. That count leaves out N and C.", "The strongest bonds, judged by their lengths, form layers, and the shortest contact between those is H–O at 2.14 Å. Between atoms other than H it is C–O at 3.08 Å.", "No moments survive from a start with parallel spins.", "The band gap is indirect, from a point near k = (0.1, 0.18, 0.04) to the zone-boundary point k = (0, 0.5, 0). At their nearest, the two edges' k-points lie 0.27 Å⁻¹ apart. The least direct gap lies at the zone-boundary point k = (0, 0.5, 0). Here k is in the reciprocal axes of the conventional cell."]}, "run_times": {"relaxation_and_ground_state": ["The learned potential PET-MAD, first guess at the structure, which DFT may not use (54 atoms): 44 s on 4 vCPUs (AMD EPYC).", "r²SCAN+rVV10 single point, 2 runs (54 atoms, spin-polarised): 16 s (18 k-points) and 21 s (3×3×3 k-mesh) on 16 vCPUs (AMD EPYC).", "r²SCAN+rVV10 relaxation, 5 runs (54 atoms): from 16 s (3×3×3 k-mesh, 2 steps) to 42 s (80 k-points, 2 steps) on 16 vCPUs (AMD EPYC), summing to 2.8 min.", "r²SCAN+rVV10 single point with band energies, 2 runs (54 atoms, 3×3×3 k-mesh): 30 s (bands at 45 k-points) and 38 s (bands at 85 k-points) on 16 vCPUs (AMD EPYC).", "Together these used 75 vCPU-minutes."]}}